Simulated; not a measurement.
{"formula": "ScCo2Ga3", "space_group": "P6/mmm", "property": "Bader charges", "method": {"name": "r²SCAN, with Bader's analysis of the density", "program": "our DFT code", "known_error": "In our tests on over 100 crystals, our DFT code's and VASP's mean charges of an element differed by 0.01 e in the median, and by about 0.3 e at most, in perchlorates, where our DFT code's match a calculation with all the electrons."}, "notes": ["A Bader charge is not an oxidation state: in a salt it's usually smaller, and in an alloy it also counts how the atoms share the space.", "Our own script averages the atoms' charges, and gives any maximum of the density on a bond between two like atoms of a non-metal or metalloid to those atoms.", "The remaining notes are on the crystal's structure and ground state.", "r²SCAN puts the magnetic metals Cr, Fe and Co too low in energy beside many of their compounds, so one that has been made can seem unstable, most of all where that element is among its competing phases.", "r²SCAN can give a metal moments that are too large, or that the real one lacks, and can choose the wrong order."], "caution": "Some of these results are doubtful; see the notes after them.", "structure": {"cell": {"a": 5.092, "c": 3.899}, "sites": [["Sc", "1a", 0, 0, 0], ["Co", "2c", "1/3", "2/3", 0], ["Ga", "3g", 0.5, 0, 0.5]], "relaxed_in": "r²SCAN", "starting_structure": "a calculated one from the Alexandria database"}, "values": {"mean_charges_e": null}, "ground_state": {"method": "r²SCAN", "program": "our DFT code", "energy_above_hull_meV_per_atom": 106, "magnetic_order": "ferrimagnetic"}, "notes_on_the_results": {"notes": ["A run for this analysis departs from the ground state's: a moment differs by 0.15 μB. So one of the two isn't converged, or they are in different states. For that reason its figures, which follow, don't count as the crystal's values.", "Bader charges, in e, as each element's mean: Sc +1.57, Co −0.51 and Ga −0.18.", "The atoms' regions have mean volumes, in Å³, of: Sc 12.2, Co 14.3 and Ga 15.6.", "The remaining notes are on the crystal's structure and ground state.", "Another structure of this formula, one from Alexandria in space group Cmcm, lies 31 meV per atom below the crystal."]}, "run_times": {"this_property": ["Our DFT code, r²SCAN single point with Bader charges (12 atoms, 700 k-points, spin-polarised): 48 s on 16 vCPUs (Intel Xeon)."]}}